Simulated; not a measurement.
{"material": "amorphous Zr₆₇Ti₃₃ oxide", "family": "amorphous high-κ oxides", "design": {"base": "Zr", "second": "Ti", "second_percent": 33, "third": null, "third_percent": 0, "fourth": null, "fourth_percent": 0, "nitrogen": 0}, "nominal_atomic_percent": {"O": 66.67, "Ti": 11.0, "Zr": 22.33}, "method": "One cell of this glass, which learned potentials quenched from the melt and DFT then relaxed. One cell's values scatter about the glass's. Springs kept the hot anions from pairing. So fast a quench leaves more disorder than a real glass has, and the composition may really crystallise or unmix. VASP then calculated the cells in r²SCAN+rVV10 at one k-point, without spin. A cell counts as relaxed if no force is over 0.15 eV/Å. A learned potential proposes how the ions follow a strain or a field, and directions in which it slides are pinned. That can leave one cell's modulus a fifth too high. The moduli are Voigt's averages, an upper bound. Neighbours are counted within 1.32 times the cation's usual distance to its three nearest anions, and their means are over the cations. The mean bond length averages each kind of bond's median. The formation energy is from the elements' crystals and molecules, whose runs had their own cutoff and k-meshes, with no correction. The electrons' responses are plain r²SCAN's. The spectrum is of independent electrons on a finer mesh, with the empty bands raised by HSE06's shift. Tauc's line is fitted where α is 30,000 to 200,000 per cm, and no gap is given where it ends well below the cells' lowest transitions. The index is at 633 nm, from ε∞ in a finite field, with that spectrum's dispersion.", "check_against_measurements": {"summary": "Against measurements on dense films and bulk glasses of oxides and oxynitrides, this method's mean error, and its root-mean-square error in a change, were: density 1% low and 5% (45 cases); Young's modulus 18% low and 21% (29 cases); index 1% high and 3% (34 cases); dielectric constant κ 3% low and 37% (76 cases); Tauc gap 13% low and 23% (31 cases, and 1 with no value). Over amorphous materials of all sorts, they were 1% high and 2% for 50 bond lengths, and 1% high and 13% for 53 coordination numbers. No formation energy or thermal conductivity was compared.", "properties": {"density": {"bar": "met", "least_change_taken_as_resolved": "12%"}, "Young's modulus": {"bar": "missed, with an error in a change of 21% (23% among films), against a bar of 11% and 64% for predicting no change", "least_change_taken_as_resolved": "26%"}, "refractive index": {"bar": "missed, with an error in a change of 4.1% among films, against a bar of 3.5% and 19% for predicting no change", "least_change_taken_as_resolved": "7%"}, "dielectric constant κ": {"bar": "missed, with an error in a change of 37% (45% among films), against a bar of 15% and 90% for predicting no change", "least_change_taken_as_resolved": "57%"}, "Tauc gap": {"bar": "missed, with an error in a change of 23%, against a bar of 9% and 39% for predicting no change", "least_change_taken_as_resolved": "26%"}, "mean bond length": {"bar": "missed, with an error in a change of 2.7% among films, against a bar of 2% and 22% for predicting no change", "least_change_taken_as_resolved": "4%"}, "mean coordination number": {"bar": "missed, with an error in a change of 13% (15% among films), against a bar of 10% and 69% for predicting no change", "least_change_taken_as_resolved": "17%"}}}, "known_limit": "In the comparison with measurements, five of nine films with much La or Zr had a calculated κ of 1.6 to 1.8 times the measured one, though two of LaLuO₃ had a third too little. So a rise in κ that comes from adding either may not be real.", "atoms_in_the_cell": {"O": 66, "Ti": 11, "Zr": 22}, "density_g_per_cm3": 4.992, "youngs_modulus_gpa": 133.022, "mean_coordination": 6.273, "mean_bond_length_angstrom": 2.074, "formation_energy_ev_per_atom": -3.534, "static_dielectric_constant": 27.122, "refractive_index": 2.27, "tauc_gap_ev": 4.023, "bulk_modulus_gpa": 109.089, "shear_modulus_gpa": 51.29, "electronic_dielectric_constant": 4.925, "hse06_gap_between_levels_at_gamma_ev": 4.096, "failures": [], "structure_from_the_learned_potential": {"cubic_cell_side_angstrom": 10.627, "positions_angstrom": {"O": [[7.433, 10.048, 4.972], [6.063, 3.219, 6.34], [2.611, 6.138, 5.484], [6.589, 9.806, 2.389], [10.055, 10.044, 4.448], [0.483, 2.522, 6.685], [1.287, 5.658, 8.069], [0.549, 6.863, 1.226], [10.085, 4.516, 2.735], [2.101, 4.238, 3.572], [8.852, 3.017, 0.558], [3.202, 3.311, 5.829], [1.897, 10.469, 2.139], [6.101, 2.826, 1.03], [6.219, 10.3, 9.678], [1.676, 0.907, 4.498], [0.196, 7.878, 8.965], [5.24, 6.018, 5.258], [6.091, 7.645, 0.437], [8.296, 7.6, 4.445], [10.066, 2.053, 4.14], [4.383, 0.94, 4.845], [5.286, 7.674, 8.288], [3.227, 4.664, 0.88], [10.192, 1.595, 9.005], [0.26, 1.946, 1.707], [5.643, 0.918, 7.344], [7.269, 5.278, 0.456], [7.649, 5.083, 3.114], [2.677, 6.89, 9.939], [3.695, 8.756, 1.295], [0.894, 4.077, 10.586], [3.178, 1.003, 7.458], [8.257, 4.644, 5.587], [7.99, 6.859, 7.46], [9.576, 4.606, 8.147], [4.52, 9.189, 6.368], [2.236, 3.209, 8.247], [7.151, 2.44, 3.975], [10.234, 7.627, 6.515], [0.368, 7.174, 3.801], [1.76, 1.308, 10.094], [4.739, 3.756, 3.683], [3.439, 9.593, 9.279], [0.174, 5.405, 5.553], [8.277, 1.682, 6.491], [2.345, 8.121, 7.113], [8.807, 6.804, 9.754], [10.336, 9.31, 2.108], [6.898, 4.532, 8.711], [6.998, 9.397, 7.599], [5.304, 6.249, 2.531], [8.854, 0.667, 2.446], [2.156, 8.729, 4.504], [2.695, 6.584, 2.455], [9.302, 10.088, 7.22], [3.899, 5.131, 7.617], [7.547, 2.199, 9.04], [4.303, 0.716, 0.58], [8.409, 7.635, 1.811], [4.316, 3.051, 9.528], [3.095, 2.323, 1.999], [8.875, 9.846, 10.229], [1.088, 10.626, 6.98], [1.309, 9.152, 0.035], [4.895, 5.66, 9.95]], "Ti": [[1.374, 1.505, 8.111], [9.814, 6.426, 8.153], [7.23, 3.452, 10.37], [4.308, 2.625, 0.713], [2.566, 10.532, 0.319], [5.221, 9.767, 8.064], [0.028, 2.467, 10.603], [7.077, 6.372, 1.83], [0.221, 0.49, 2.948], [1.122, 7.348, 5.497], [2.023, 8.275, 9.009]], "Zr": [[2.875, 4.842, 9.405], [6.436, 4.35, 4.647], [8.82, 2.664, 2.726], [9.894, 8.235, 0.184], [3.714, 5.489, 3.841], [10.12, 0.875, 5.869], [4.178, 6.963, 6.762], [8.342, 8.55, 6.303], [6.727, 6.486, 9.256], [9.396, 5.829, 4.191], [2.811, 10.252, 5.82], [8.124, 0.215, 8.733], [5.524, 9.677, 0.819], [6.438, 1.078, 5.405], [4.334, 2.68, 7.481], [1.222, 5.023, 1.808], [3.076, 2.337, 3.957], [8.109, 3.55, 7.356], [1.546, 4.351, 6.559], [4.183, 6.724, 0.837], [1.584, 8.377, 2.413], [8.4, 9.354, 3.138]]}}, "structure_relaxed_by_dft": {"cubic_cell_side_angstrom": 10.609, "positions_angstrom": {"O": [[7.419, 10.006, 4.968], [6.068, 3.212, 6.329], [2.614, 6.132, 5.467], [6.557, 9.793, 2.404], [10.02, 10.017, 4.435], [0.505, 2.517, 6.668], [1.289, 5.689, 8.064], [0.557, 6.855, 1.218], [10.074, 4.506, 2.731], [2.094, 4.214, 3.566], [8.811, 3.033, 0.542], [3.207, 3.31, 5.816], [1.883, 10.48, 2.132], [6.077, 2.849, 1.067], [6.199, 10.287, 9.662], [1.645, 0.896, 4.523], [0.19, 7.906, 8.928], [5.234, 5.988, 5.245], [6.079, 7.646, 0.444], [8.272, 7.571, 4.434], [10.024, 2.04, 4.121], [4.364, 0.915, 4.829], [5.271, 7.658, 8.281], [3.263, 4.624, 0.891], [10.14, 1.613, 8.976], [0.224, 1.956, 1.687], [5.632, 0.913, 7.329], [7.256, 5.279, 0.454], [7.654, 5.05, 3.099], [2.675, 6.891, 9.946], [3.677, 8.744, 1.314], [0.902, 4.079, 10.572], [3.163, 1.034, 7.423], [8.248, 4.624, 5.577], [7.98, 6.845, 7.464], [9.587, 4.579, 8.127], [4.523, 9.16, 6.357], [2.238, 3.216, 8.257], [7.136, 2.416, 3.97], [10.215, 7.595, 6.482], [0.371, 7.157, 3.784], [1.729, 1.311, 10.068], [4.726, 3.718, 3.665], [3.446, 9.586, 9.258], [0.191, 5.38, 5.544], [8.27, 1.661, 6.49], [2.337, 8.129, 7.081], [8.832, 6.752, 9.751], [10.325, 9.295, 2.103], [6.896, 4.538, 8.689], [6.994, 9.371, 7.605], [5.306, 6.203, 2.53], [8.824, 0.659, 2.417], [2.153, 8.721, 4.476], [2.704, 6.556, 2.442], [9.296, 10.062, 7.199], [3.885, 5.124, 7.594], [7.494, 2.197, 9.027], [4.286, 0.735, 0.578], [8.399, 7.624, 1.795], [4.346, 3.055, 9.523], [3.049, 2.298, 1.995], [8.855, 9.825, 10.206], [1.083, 10.592, 7.006], [1.322, 9.138, 0.036], [4.896, 5.655, 9.926]], "Ti": [[1.389, 1.509, 8.094], [9.829, 6.402, 8.149], [7.171, 3.455, 10.34], [4.279, 2.687, 0.744], [2.553, 10.556, 0.343], [5.221, 9.726, 8.079], [10.604, 2.485, 10.564], [7.077, 6.358, 1.837], [0.188, 0.489, 2.929], [1.124, 7.334, 5.479], [2.015, 8.269, 8.996]], "Zr": [[2.894, 4.854, 9.39], [6.432, 4.321, 4.618], [8.788, 2.673, 2.7], [9.891, 8.224, 0.187], [3.711, 5.454, 3.83], [10.122, 0.871, 5.857], [4.179, 6.97, 6.727], [8.328, 8.534, 6.295], [6.736, 6.492, 9.244], [9.385, 5.816, 4.201], [2.799, 10.222, 5.82], [8.119, 0.228, 8.708], [5.494, 9.681, 0.831], [6.416, 1.051, 5.396], [4.351, 2.695, 7.473], [1.208, 5.009, 1.802], [3.054, 2.312, 3.954], [8.104, 3.536, 7.34], [1.564, 4.351, 6.564], [4.191, 6.715, 0.841], [1.606, 8.359, 2.401], [8.377, 9.333, 3.126]]}}, "run_times": ["melt and quench on the learned potential PET-MAD-S 1.6 (with VASP's single points, to correct its pressure), 6 runs (99 to 102 atoms): 5,709 to 6,135 s each on 4 vCPUs (Intel Xeon).", "r²SCAN+rVV10 relaxation in VASP, 6 runs (99 to 102 atoms): 321 to 2,216 s each on 16 vCPUs (AMD EPYC, Intel Xeon).", "r²SCAN response to a field in VASP, 4 runs (99 to 102 atoms): 1,593 to 2,811 s each on 16 vCPUs (AMD EPYC).", "r²SCAN+rVV10 force constants in VASP, 4 runs (99 to 102 atoms): 586 to 987 s each on 16 vCPUs (AMD EPYC, Intel Xeon).", "r²SCAN+rVV10 elastic constants in VASP, 6 runs (99 to 102 atoms): 744 to 1,284 s each on 16 vCPUs (AMD EPYC, Intel Xeon).", "HSE06 levels in VASP, 4 runs (99 to 102 atoms): 198 to 306 s each on 16 vCPUs (AMD EPYC).", "r²SCAN optical spectrum in VASP, 4 runs (99 to 102 atoms): 646 to 1,242 s each on 16 vCPUs (AMD EPYC)."]}